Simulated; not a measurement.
{"step": "RuCl(CO)* → RuCl* + CO*", "face": "CsCl-type RuSi(110)", "about": "Part of a network of reactions for the thermal atomic layer deposition of RuSi on itself. The slab was cut from the crystal at rev-vdW-DF2's lattice (a = 2.931 Å), and is 6.3 Å thick, with its lowest 50% of atoms held and Ru and Si outermost. In rev-vdW-DF2 it had the lowest surface energy of 8 endings of 5 low-index faces that aren't polar, each in its smallest cell, at chemical potentials midway between those of the film's equilibria with its two neighbouring solids. In rev-vdW-DF2's tests of this slab with Cl, CO and an adatom, a finer k-mesh than the energies' moved an energy of adsorption by up to 0.03 eV (1.5%), a wider cell (where the site was the same) by 0.02 eV (1.1%), and more held layers by 0.04 eV (2.2%), where the percentages are of those energies' mean size. The film is taken to be this form of the crystal, though it may grow in another, or be amorphous.", "method": "Plane-wave PAW DFT in our DFT code. rev-vdW-DF2 made the structures and vibrations, from starts that learned potentials proposed, and r²SCAN+rVV10, optB88-vdW and RPBE are single points on those structures. optB88-vdW is close kin to rev-vdW-DF2, so their agreement shows little, and RPBE has no dispersion, so it binds large fragments too weakly. A star marks what is adsorbed. Each fragment is alone in its cell on a clean face, where a film that grows is crowded and rough. Energies are electronic, with no zero-point energy unless they say so. The slab is Ru32Si32, with its lowest 32 atoms held, in a cell of 0.97 nm² by 22.5 Å, with a dipole correction. Its k-mesh is 2×2 shifted for structures and 3×3 for energies, which are extrapolated from a Gaussian smearing of 0.2 eV. Each energy had a search for lower electronic states. rev-vdW-DF2's also tested for a magnet, and the other methods have spin only where it found one. Wavenumbers are with the slab held still, so by the reduced mass the stretch of a bond to one of its atoms is too low, by up to about half where that atom is much the lighter. Reactants and products are each at their lowest found, and apart, from runs that aren't among those timed here. Atoms count as bonded within 1.22 times the sum of their covalent radii plus 0.1 Å, and hollows of different stacking aren't told apart.", "search": "The learned potential PET-MAD began 18 scans and 40 guesses with the bonds half made, and refined the lowest, which it also tried at 24 other places. Another learned potential climbed from 32 copies of the lowest tops. DFT tried 3 of the lowest paths, and a lower one may exist. Moves between sites and conformers are taken to be faster than the step. One calculator jumped between all these structures, which is the likely cause of any warning on its trajectory's energy.", "known_errors": ["Against 15 barriers of small molecules on Ru, Rh, Ir and NiAl, derived from measurements (three are those of functionals that match molecular beams, one of them RPBE), the mean absolute error was 0.41 eV (46% of the mean size) in rev-vdW-DF2, 0.50 (55%) in r²SCAN+rVV10, 0.35 (39%) in optB88-vdW and 0.16 (18%) in RPBE. On average rev-vdW-DF2 put the 7 from the gas 0.56 eV (77%) too low, the 5 splittings on the surface 0.29 eV (31%) too low and the 3 recombinations 0.28 eV (22%) too high. In rev-vdW-DF2, 29 differences between them of over 0.2 eV (0.87 on average) were 58% off, and 86% had the right sign. So rev-vdW-DF2 missed our pass mark (0.2 eV and 25%, with differences under 50% off and 85% right in sign). RPBE met it. Trends between faces are barely tested. No measured case had a halogen, a precursor or a large ligand, or was on Mo or a silicide.", "In all 26 whole reactions that were checked against tabulated enthalpies (of metal halides, carbonyls and RuO₄), all four methods put the way from the gaseous precursor to the film too far uphill, by a mean 1.6 to 1.9 eV a molecule (47% to 57% of the mean size). Their spread doesn't show this error, and how it's shared among the steps is unknown.", "A random 162 steps were searched again on PET-MAD alone, about three times as hard and from another seed. In rev-vdW-DF2 its top was over 0.1 eV lower (about 14% of a typical barrier) in 24, and that much higher in 11. Only 10 of the lower ones were converged saddles that lead to the products, and those were at most 0.5 eV lower.", "As a test of the program alone, VASP made r²SCAN+rVV10 single points on the same structures for 1099 steps of smaller fragments without spin. Its barriers differed from our DFT code's by a mean 0.004 eV (0.6% of their mean size), and by at most 0.03."], "outcome": "The top is a saddle that was converged on DFT's forces, with a negative curvature along its mode. DFT relaxations from its two sides gave the structures before and after it. Those could stop at 0.05 eV/Å, so either may be a shelf and no true minimum.", "top_above_the_reactants_eV": {"r²SCAN+rVV10": 0.88, "optB88-vdW": 0.83, "RPBE": 0.98}, "reaction_energy_eV": {"rev-vdW-DF2": 0.25, "r²SCAN+rVV10": 0.33, "optB88-vdW": 0.24, "RPBE": 0.09, "range": "0.24 eV, 105% of their mean size (0.09 eV without RPBE)", "signs": "agree"}, "rates": {"about": "By transition-state theory, at kT/h over the highest in free energy of the top and the two sides, with no tunnelling, diffusion or count of equivalent paths. Where two fragments meet, a constant is per site, and is to be multiplied by both coverages. The adsorbate's atoms vibrate harmonically on a rigid slab, with imaginary modes and those under 50 cm⁻¹ raised to that, which understates the entropy of what is loosely bound.", "°C": [200, 300, 400], "forward": {"rev-vdW-DF2_zero_point_change_to_the_top_eV": -0.03, "rev-vdW-DF2_prefactor_over_the_top_at_300_°C_per_s": "1.4e+12", "log10_rate_constant_per_s": {"rev-vdW-DF2": [4.0, 5.4, 6.4], "r²SCAN+rVV10": [3.1, 4.7, 5.8], "optB88-vdW": [3.6, 5.1, 6.2], "RPBE": [2.0, 3.8, 5.1], "range": [2.0, 1.6, 1.3], "range_without_RPBE": [0.9, 0.7, 0.6]}}, "backward": {"rev-vdW-DF2_zero_point_change_to_the_top_eV": -0.03, "rev-vdW-DF2_prefactor_over_the_top_at_300_°C_per_s": "6.4e+11", "log10_rate_constant_per_s": {"rev-vdW-DF2": [6.3, 7.3, 8.0], "r²SCAN+rVV10": [6.3, 7.3, 8.0], "optB88-vdW": [5.8, 6.9, 7.7], "RPBE": [2.7, 4.3, 5.4], "range": [3.6, 3.0, 2.6], "range_without_RPBE": [0.5, 0.4, 0.3]}}}, "in_rev-vdW-DF2": {"apart": {"RuCl(CO)*": "Ru to 2 Ru and 2 Si; Cl to 1 Ru", "RuCl*": "Ru to 2 Ru and 2 Si", "CO*": "C to 1 Ru"}, "along_the_path": {"before": {"eV_against_the_top_on_the_structures_mesh": -0.77, "parting_Ru1–C2_Å": 1.98, "bonded": "Ru to 2 Ru and 2 Si; C to 1 Ru; Cl to 1 Ru"}, "top": {"eV_against_the_top_on_the_structures_mesh": 0.0, "parting_Ru1–C2_Å": 2.41, "bonded": "Ru to 2 Ru and 2 Si; C to 1 Ru; Cl to 1 Ru"}, "after": {"eV_against_the_top_on_the_structures_mesh": -0.15, "parting_Ru1–C2_Å": 3.43, "bonded": "Ru to 2 Ru and 2 Si; C to 1 Ru; Cl to 1 Ru"}}, "at_the_top": {"bonds_to_the_slab_Å": {"Ru1–Si(s)": [2.21, 2.35], "Ru1–Ru(s)": [2.65, 2.8], "C2–Ru(s)": [1.93], "Cl4–Ru(s)": [2.48]}, "own_bonds_Å": {"Ru1–C2": 2.41, "C2–O3": 1.19, "Ru1–Cl4": 2.39}, "bader_charge_e": -1.15, "bader_charges_e": {"Ru1": -0.32, "C2": 0.74, "O3": -1.11, "Cl4": -0.46}, "work_function_eV": {"clean": 5.14, "with_it": 5.31}, "d_band_centre_of_the_bonded_atoms_when_clean_eV": -1.33, "largest_move_of_a_slab_atom_Å": 0.31, "wavenumbers_cm-1": "107i 76 85 105 144 176 201 241 271 376 393 1766", "structure_Å": "Ru1 0.00 0.00 1.53; C2 2.32 0.57 1.80; O3 1.97 0.35 2.91; Cl4 -2.01 0.89 2.46; Si(s) 0.52 1.31 -0.17; Si(s) -1.16 -1.46 0.09; Ru(s) 1.41 -1.50 -0.13; Ru(s) -2.07 1.10 -0.01; Ru(s) 3.08 0.93 0.06"}}, "run_times": ["a search for a fragment's poses with the learned potential PET-MAD (68 atoms): 473 s on 16 vCPUs (AMD EPYC).", "a search for a step's saddles with the learned potential PET-MAD (68 atoms): 1,014 s on 16 vCPUs (AMD EPYC).", "rev-vdW-DF2 search for a saddle and its ends in our DFT code, with the learned potential PET-MAD choosing the steps, 2 runs (68 atoms): 480 to 2,172 s each on 16 vCPUs (AMD EPYC).", "rev-vdW-DF2 relaxation of a slab in our DFT code (64 atoms): 22 s on 16 vCPUs (AMD EPYC).", "rev-vdW-DF2 single point on a slab in our DFT code, with a search for lower electronic states, 3 runs (64 to 68 atoms): 13 to 249 s each on 16 vCPUs (AMD EPYC).", "r²SCAN+rVV10 single point on a slab in our DFT code, with a search for lower electronic states, 2 runs (64 to 68 atoms): 57 to 111 s each on 16 vCPUs (AMD EPYC).", "optB88-vdW single point on a slab in our DFT code, with a search for lower electronic states, 2 runs (64 to 68 atoms): 25 to 56 s each on 16 vCPUs (AMD EPYC).", "RPBE single point on a slab in our DFT code, with a search for lower electronic states, 2 runs (64 to 68 atoms): 15 to 27 s each on 16 vCPUs (AMD EPYC).", "searches for saddles and their ends with a learned potential, and not DFT (68 atoms): 52 s on one shared H100.", "rev-vdW-DF2 force constants of an adsorbate by finite differences in our DFT code (68 atoms): 386 s on 16 vCPUs (AMD EPYC)."]}